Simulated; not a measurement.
{"formula": "Y4Cu3Ag", "space_group": "Pmmm", "property": "optical response and colour of a metal", "method": {"name": "r²SCAN", "program": "dft", "known_error": "In our tests on 21 metals, its reflectance near 633 nm missed the measured one by 4 percentage points in the median, but by 19 to 28 in copper, TiN and AuAl₂, and in an earlier test by 38 in VN."}, "notes": ["The spectrum is that of independent particles, without local fields or spin–orbit coupling. The free electrons' damping isn't calculated, but taken as 0.1 eV. The transitions between bands are smeared by 0.1 eV, and their lifetimes, which would smooth peaks and dips, are left out.", "A reflectance is a flat surface's at normal incidence, and the colour is that of its mirror reflection in daylight. They and ε are means over polarisations. The film is free-standing and has that mean ε, and the sunlight is AM1.5G. The sphere is far smaller than the wavelength, and a value for a range is a mean over photon energy.", "r²SCAN puts the filled d bands of Cu too high, so any transitions from them begin too low, in a true metal by some tenths of an eV.", "The lowest plasmon is taken as the first energy at which ε₁ rises through zero with an ε₂ under 2, or under 5 if that zero is sharp. The strongest peak of energy loss can lie far higher. Over 8 eV ε₁ often grazes zero, so the plasmon can be many eV wide, and another zero could have counted. Its energy hasn't been tested against measurement."], "values": {"unscreened_plasma_energy_of_free_electrons_eV": 5.04, "least_unscreened_plasma_energy_over_polarisations_eV": 4.93, "polarisation_of_plasmon_and_onset": "none, as they are those of the mean ε", "lowest_plasmon_eV": 11.89, "interband_onset_eV": null, "reflectance_percent": {"450 nm": 34, "550 nm": 38, "633 nm": 49, "650 nm": 53}, "permittivity_at_633_nm": {"ε1": -3.1, "ε2": 5.7}, "interband_ε2": {"0.5 eV": 50, "0.75 eV": 49, "1 eV": 30, "1.25 eV": 13, "1.5 eV": 6.9, "2 eV": 5.4, "3 eV": 6.1, "5 eV": 7.6}, "plasmonic_quality_−ε1/ε2_at_633_nm": 0.55, "colour_CIELAB": {"L*": 69, "a*": 3, "b*": 6, "C*": 7}, "sunlight_absorbed_by_an_opaque_piece_percent": 39, "daylight_through_a_10_nm_film_percent": 51, "width_of_hyperbolic_range_eV": 0.0, "absorption_of_a_small_sphere_in_water_um2_per_um3": {"400 to 700 nm": 31, "700 to 1350 nm": 6.6}, "mean_interband_ε2_from_800_to_2500_nm": 29}, "structure": {"cell": {"a": 3.507, "b": 4.967, "c": 9.903}, "sites": [["Y", "1a", 0, 0, 0], ["Y", "1c", 0, 0, 0.5], ["Y", "2r", 0, 0.5, 0.2409], ["Cu", "1f", 0.5, 0.5, 0], ["Cu", "2s", 0.5, 0, 0.2494], ["Ag", "1h", 0.5, 0.5, 0.5]], "relaxed_in": "r²SCAN", "starting_structure": "a calculated one from the Alexandria database"}, "ground_state": {"method": "r²SCAN", "program": "dft", "energy_above_hull_meV_per_atom": 25, "magnetic_order": "none"}, "notes_on_the_results": {"notes": ["The free electrons' plasma energy is 5.04 eV (5.1 along a, 5.1 along b and 4.9 along c). The mean ε₁ first rises through zero at 2.61 eV, but with an ε₂ of 7.2 that is too damped to count as a plasmon. The lowest zero that is sharp, or has little loss, is the plasmon at 11.89 eV.", "Up to 8 eV, the mean ε₂ of the transitions between bands has local peaks of 7.4 at 2.4 eV and 10 at 4.5 eV. It is already over 1 at 0.3 eV, the lowest energy that is looked at, so no onset is given. A clear window, in which it stays under 1 just above the plasmon, is looked for only where the plasmon lies under 5 eV.", "Between 0.5 and 5 eV, a small sphere of it in water absorbs with its most prominent peak at 1.95 eV, where its cross-section for each volume is 37 μm² per μm³ and ε is −3.3 + 5.6i for the polarisation that absorbs most. By 5 eV that cross-section has risen further, to 68. The sphere's plasmon needs ε₁ near −3.5 and a small ε₂.", "From 2.51 eV to 2.67 eV, ε₁ is negative for one polarisation and positive for another. But to count as hyperbolic it has to be larger in size than ε₂ in both, and no such range is 0.05 eV wide. Within that stretch it comes nearest at 2.64 eV, where ε is 0.12 + 7.3i along a, −0.11 + 6.9i along b and 0.12 + 7.0i along c."]}, "run_times": {"this_property": ["r²SCAN single point with independent-particle optics (8 atoms, 324 k-points, 162-point k-mesh for the optics, 132 bands, k·p interpolation between the k-points): 85 s on 4 vCPUs (AMD EPYC)."]}}